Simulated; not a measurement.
{"formula": "ScNbIr2Bi2", "space_group": "Pmn2_1", "property": "phonon spectrum", "method": {"name": "harmonic phonons by finite displacements in r²SCAN", "program": "The DFT code for the forces and phonopy 4.13 for the interpolation, with our own scripts for the force constants and sums", "known_error": "In our tests of r²SCAN on insulators without moments, the highest optical frequency at Γ, without any longitudinal shift, was typically 1.3% from the measured one (91 crystals) and the entropy at 298 K 1.2% (62), with nine in ten within about 6 and 4%, but one soft polar mode was 30% too low."}, "notes": ["The force constants are from frozen waves at 8 distinct wavevectors, on a superlattice that is at least 9 Å across.", "The LO–TO splitting is from Born charges and ε∞ found by perturbation theory with r²SCAN.", "On a superlattice under 10 Å across the displacements may be off by 5% or more, since it has few of the long waves on which they rest.", "The sums over the modes are given whether or not the crystal survives to each temperature, and leave out anharmonicity and thermal expansion.", "An instability between the calculated wavevectors could be missed, as could a weak one to a uniform strain.", "The Debye temperature is that of a Debye spectrum with the same mean frequency, and can lie far from the usual one, which rests on the sound waves.", "The dispersion's lines are in the reciprocal axes of the conventional cell, and run from Γ up to the wave that doubles the primitive cell. A point with * is interpolated, which is least sure for the lowest branches, and can make a real mode imaginary. At ζ = 0 the longitudinal modes have their shift for that direction. On a superlattice under 10 Å across, a low mode with * can be off by half or more, as one was in our test of HfVGe.", "Wavevectors q are in the reciprocal axes of the conventional cell.", "The vibrations are calculated without spin–orbit coupling, which can shift them with such heavy atoms.", "The remaining notes are on the crystal's structure and ground state.", "Without spin–orbit coupling, the gap in r²SCAN of a compound of Pb, Bi or Po can be far wider than the real one, as it is in PbTe and Bi₂Te₃."], "values": {"has_imaginary_modes": false, "highest_frequency_cm-1": 256, "optical_frequencies_at_gamma_cm-1": [67, 71, 72, 74, 79, 82, 100, 108, 108, 128, 130, 138, 140, 142, 145, 152, 152, 153, 154, 160, 164, 175, 183, 192, 201, 214, 216, 224, 225, 226, 233, 236, 244], "frequencies_at_zone_boundary_cm-1": {"q = (0, 1/2, 0)": [39, 40, 40, 42, 68, 73, 78, 82, 84, 94, 102, 103, 128, 129, 139, 140, 146, 147, 148, 154, 155, 157, 161, 165, 175, 184, 192, 209, 215, 221, 225, 229, 230, 231, 236, 244], "q = (0, 0, 1/2)": [52, 52, 52, 52, 75, 75, 75, 75, 97, 97, 125, 125, 133, 133, 142, 142, 143, 143, 151, 151, 151, 151, 160, 160, 177, 177, 194, 194, 214, 214, 224, 224, 230, 230, 244, 244], "q = (0, 1/2, 1/2)": [61, 61, 65, 65, 65, 65, 69, 69, 103, 103, 111, 111, 134, 134, 141, 141, 144, 144, 152, 152, 153, 153, 164, 164, 177, 177, 193, 193, 208, 208, 229, 229, 232, 232, 242, 242], "q = (1/2, 1/2, 0)": [69, 69, 71, 71, 78, 78, 82, 82, 101, 101, 105, 105, 122, 122, 137, 137, 143, 143, 149, 149, 155, 155, 159, 159, 194, 194, 206, 206, 217, 217, 220, 220, 227, 227, 252, 252], "q = (1/2, 0, 0)": [70, 70, 71, 71, 75, 75, 79, 79, 95, 95, 108, 108, 133, 133, 136, 136, 139, 139, 145, 145, 158, 158, 162, 162, 192, 192, 205, 205, 213, 213, 225, 225, 229, 229, 252, 252], "q = (1/2, 0, 1/2)": [73, 73, 75, 75, 75, 75, 97, 97, 100, 100, 120, 120, 124, 124, 136, 136, 145, 145, 148, 148, 153, 153, 164, 164, 187, 187, 199, 199, 212, 212, 218, 218, 225, 225, 256, 256], "q = (1/2, 1/2, 1/2)": [75, 75, 76, 76, 83, 83, 90, 90, 109, 109, 113, 113, 116, 116, 136, 136, 142, 142, 147, 147, 159, 159, 164, 164, 187, 187, 203, 203, 213, 213, 220, 220, 221, 221, 256, 256]}, "dispersion_cm-1": {"(ζ, 0, 0)": {"ζ = 0": [0, 0, 0, 67, 71, 72, 74, 79, 82, 100, 108, 109, 128, 130, 139, 140, 142, 145, 152, 152, 153, 156, 160, 164, 183, 192, 192, 201, 214, 216, 225, 226, 233, 233, 236, 244], "ζ = 1/4*": [39, 41, 68, 70, 73, 74, 78, 84, 84, 103, 107, 107, 127, 128, 137, 138, 142, 142, 150, 153, 154, 157, 158, 163, 192, 192, 198, 201, 211, 215, 224, 224, 231, 235, 244, 246], "ζ = 1/2": [70, 70, 71, 71, 75, 75, 79, 79, 95, 95, 108, 108, 133, 133, 136, 136, 139, 139, 145, 145, 158, 158, 162, 162, 192, 192, 205, 205, 213, 213, 225, 225, 229, 229, 252, 252]}, "(0, ζ, 0)": {"ζ = 0": [0, 0, 0, 67, 71, 72, 75, 79, 82, 100, 109, 109, 128, 132, 138, 140, 142, 145, 152, 153, 155, 157, 162, 164, 175, 183, 192, 211, 214, 225, 225, 226, 228, 233, 236, 244], "ζ = 1/4*": [20, 21, 38, 57, 59, 73, 78, 82, 89, 97, 100, 111, 125, 132, 139, 140, 145, 146, 149, 153, 155, 157, 161, 165, 175, 183, 192, 210, 215, 223, 225, 227, 229, 232, 237, 244], "ζ = 1/2": [39, 40, 40, 42, 68, 73, 78, 82, 84, 94, 102, 103, 128, 129, 139, 140, 146, 147, 148, 154, 155, 157, 161, 165, 175, 184, 192, 209, 215, 221, 225, 229, 230, 231, 236, 244]}, "(0, 0, ζ)": {"ζ = 0": [0, 0, 0, 67, 71, 72, 74, 79, 82, 100, 108, 109, 129, 130, 138, 140, 143, 145, 152, 153, 155, 155, 160, 166, 175, 183, 201, 205, 216, 221, 225, 225, 227, 233, 237, 244], "ζ = 1/4*": [28, 28, 55, 66, 68, 73, 75, 75, 78, 105, 116, 116, 130, 133, 141, 142, 142, 147, 147, 153, 154, 154, 159, 163, 174, 181, 200, 200, 210, 220, 223, 226, 226, 232, 241, 244], "ζ = 1/2": [52, 52, 52, 52, 75, 75, 75, 75, 97, 97, 125, 125, 133, 133, 142, 142, 143, 143, 151, 151, 151, 151, 160, 160, 177, 177, 194, 194, 214, 214, 224, 224, 230, 230, 244, 244]}}, "density_of_states": {"bin_width_cm-1": 20, "percent_of_modes": [0, 1, 3, 14, 7, 9, 11, 18, 5, 8, 9, 10, 5]}, "mean_frequency_cm-1": 148, "mean_frequency_by_element_cm-1": {"Sc": 216, "Nb": 188, "Ir": 126, "Bi": 116}, "debye_temperature_of_the_mean_frequency_K": 284, "widest_gap_cm-1": 8, "branch_groups": [{"branches": 24, "range_cm-1": [0, 166], "kinetic_energy_percent": {"Bi": 47, "Ir": 46}}, {"branches": 12, "range_cm-1": [174, 256], "kinetic_energy_percent": {"Sc": 45, "Nb": 40}}], "zero_point_energy_meV_per_atom": 27.5, "vibrational_free_energy_meV_per_atom": {"50 K": 27, "100 K": 22, "200 K": 1, "298 K": -31, "600 K": -174, "1000 K": -424}, "vibrational_entropy_J_per_K_mol_atoms": {"50 K": 4.1, "100 K": 13.0, "200 K": 27.0, "298 K": 36.3, "600 K": 53.3, "1000 K": 65.9}, "isochoric_heat_capacity_J_per_K_mol_atoms": {"50 K": 8.4, "100 K": 17.2, "200 K": 22.5, "298 K": 23.8, "600 K": 24.6, "1000 K": 24.8}, "isochoric_specific_heat_at_298_K_J_per_g_K": 0.152, "mean_on_site_force_constant_N_per_m": {"Sc": 128, "Nb": 203, "Ir": 200, "Bi": 188}, "rms_displacement_along_one_axis_at_298_K_Å": {"Sc": 0.074, "Nb": 0.063, "Ir": 0.066, "Bi": 0.067}, "rms_displacement_along_one_axis_at_0_K_Å": {"Sc": 0.043, "Nb": 0.033, "Ir": 0.029, "Bi": 0.029}, "rms_displacement_by_axis_at_298_K_Å": {"Sc": {"a": 0.071, "b": 0.076, "c": 0.074}, "Nb": {"a": 0.064, "b": 0.062, "c": 0.061}, "Ir": {"a": 0.066, "b": 0.066, "c": 0.065}, "Bi": {"a": 0.067, "b": 0.068, "c": 0.066}}}, "structure": {"cell": {"a": 4.511, "b": 9.007, "c": 6.37}, "sites": [["Sc", "2a", 0, 0.1249, 0], ["Nb", "2a", 0, 0.6229, 0.023], ["Ir", "2a", 0, 0.3871, 0.2813], ["Ir", "2a", 0, 0.8603, 0.2437], ["Bi", "2a", 0, 0.1185, 0.4969], ["Bi", "2a", 0, 0.6327, 0.5292]], "relaxed_in": "r²SCAN", "starting_structure": "a calculated one from the Open Quantum Materials Database"}, "ground_state": {"method": "r²SCAN", "program": "dft", "energy_above_hull_meV_per_atom": 24, "magnetic_order": "none"}, "notes_on_the_results": {"notes": ["The optical frequencies at Γ are without the shift of the longitudinal modes, which takes none above the highest.", "The zone's boundary is listed only where a wave doubles the cell. The softest mode there has 44% of its kinetic energy on Bi, 42% on Ir and 13% on Nb, and moves the atoms mostly along c."]}, "run_times": {"this_property": ["r²SCAN single point (12 atoms, 256 k-points): 75 s on 4 vCPUs (Intel Xeon).", "r²SCAN single point, 96 runs: from 38 s (12 atoms, 256 k-points) to 2.9 min (24 atoms, 128 k-points) on 16 vCPUs, summing to 2.4 h.", "r²SCAN DFPT permittivity and Born charges with their ground state (12 atoms, 140 k-points, further k-points of its own for the field's response): 2.1 min on 16 vCPUs (Intel Xeon).", "phonopy, phonon spectrum and thermal properties from given force constants (12 atoms): 2 s on 4 vCPUs (AMD EPYC).", "phonopy, phonon density of states from given force constants (12 atoms): 3 s on 4 vCPUs (AMD EPYC).", "phonopy, phonon dispersion from given force constants (12 atoms): 1 s on 4 vCPUs (AMD EPYC).", "Together these used 40 vCPU-hours."]}}